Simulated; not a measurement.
{"formula": "TaAu3", "space_group": "P4/mmm", "property": "Bader charges", "method": {"name": "r²SCAN, with Bader's analysis of the density", "program": "our DFT code", "known_error": "In our tests on over 100 crystals, our DFT code's and VASP's mean charges of an element differed by 0.01 e in the median, and by about 0.3 e at most, in perchlorates, where our DFT code's match a calculation with all the electrons."}, "notes": ["Sites are numbered by element in the order of the structure's list, and are given only where an element's atoms differ by 0.05 e or more.", "A Bader charge is not an oxidation state: in a salt it's usually smaller, and in an alloy it also counts how the atoms share the space.", "Our own script averages the atoms' charges, and gives any maximum of the density on a bond between two like atoms of a non-metal or metalloid to those atoms.", "Electrons between the atoms, as in an electride, count as an atom's unless the density has a maximum there.", "The values leave out spin–orbit coupling."], "values": {"mean_charges_e": {"Ta": 1.23, "Au": -0.41}, "charges_of_unlike_sites_e": {"Au1": -0.12, "Au2": -0.55}, "mean_basin_volumes_Å3": {"Ta": 14.2, "Au": 18.5}}, "structure": {"cell": {"a": 2.93, "c": 8.128}, "sites": [["Ta", "1a", 0, 0, 0], ["Au", "1b", 0, 0, 0.5], ["Au", "2h", 0.5, 0.5, 0.2423]], "relaxed_in": "r²SCAN", "starting_structure": "a calculated one from the Alexandria database"}, "ground_state": {"method": "r²SCAN", "program": "our DFT code", "energy_above_hull_meV_per_atom": 2, "magnetic_order": "none"}, "run_times": {"this_property": ["Our DFT code, r²SCAN single point with Bader charges (4 atoms, 3,072 k-points): 18 s on 4 vCPUs (AMD EPYC)."]}}